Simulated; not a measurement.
{"formula": "Y2AgBiO6", "space_group": "R3", "property": "electric field gradients and quadrupole couplings", "method": {"name": "r²SCAN", "program": "dft", "known_error": "In our tests on 74 crystals, 83 quadrupole couplings of various elements lay typically 10% from the measured ones, and within 25% four times in five, though small ones can be far off."}, "notes": ["The gradients are for atoms at rest. Vzz is the tensor's principal value of largest size. A coupling is the size of eQVzz/h, for the isotope's tabulated quadrupole moment Q (Stone, IAEA, INDC(NDS)-0833, 2021, and for Bi arXiv:2503.19488). A site's number counts its element's sites in the structure's order. The gradients are calculated with harder PAW data than usual, which can change the gradients at elements other than Bi by about a tenth.", "Spin–orbit coupling is left out, which can move the gradients at and beside Bi. In our tests it moved some heavy elements' by next to nothing, and Bi's in Bi₂Se₃ by over half.", "The remaining notes are on the crystal's structure and ground state.", "r²SCAN puts Cu's and Ag's filled d levels too high, so such a compound's gap is typically 0.8 to 1.5 eV too narrow, and can close."], "values": {"sites": {"Ag": {"Vzz_1e21_V_per_m2": 14.1, "asymmetry": 0.0}, "Y1": {"Vzz_1e21_V_per_m2": 6.18, "asymmetry": 0.0}, "Y2": {"Vzz_1e21_V_per_m2": -0.29, "asymmetry": 0.0}, "Bi": {"Vzz_1e21_V_per_m2": 4.73, "asymmetry": 0.0, "Vzz_axis": "along c", "isotope": "209Bi", "quadrupole_coupling_size_MHz": 48.3, "highest_NQR_line_MHz": 8.05}, "O1": {"Vzz_1e21_V_per_m2": 10.4, "asymmetry": 0.12, "isotope": "17O", "quadrupole_coupling_size_MHz": 6.44, "highest_NQR_line_MHz": 1.93}, "O2": {"Vzz_1e21_V_per_m2": 7.36, "asymmetry": 0.34, "isotope": "17O", "quadrupole_coupling_size_MHz": 4.56, "highest_NQR_line_MHz": 1.34}}}, "structure": {"cell": {"a": 5.77, "c": 15.397}, "sites": [["Ag", "3a", 0, 0, 0], ["Y", "3a", 0, 0, 0.2387], ["Y", "3a", 0, 0, 0.7481], ["Bi", "3a", 0, 0, 0.5428], ["O", "9b", 0.0186, 0.3372, 0.1476], ["O", "9b", 0.076, 0.7011, 0.3039]], "relaxed_in": "r²SCAN", "starting_structure": "a calculated one from the Alexandria database"}, "ground_state": {"method": "r²SCAN", "program": "dft", "energy_above_hull_meV_per_atom": 82, "magnetic_order": "none"}, "notes_on_the_results": {"notes": ["By Löwdin's projections, Bi's p orbital along the axis of Vzz holds 0.56 electrons, and the two across it 0.57 each on average. These counts move charge from anions to cations, so they compare only between sites with like neighbours, and to about 0.03 electron. In our tests an imbalance of under 0.2 electron followed the gradient poorly."]}, "run_times": {"this_property": ["r²SCAN single point with electric field gradients (10 atoms, 320 k-points, 800 eV cutoff): 34 s on 4 vCPUs (AMD EPYC).", "r²SCAN single point (10 atoms, 320 k-points): 18 s on 4 vCPUs (AMD EPYC).", "Together these used 3.5 vCPU-minutes."]}}